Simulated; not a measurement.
{"material": "P6/mmm NbAu₂(10-11) on Pm-3n Mo₃Si(110)", "family": "joints between two conductors", "design": {"substrate": "Mo3Si", "film": "NbAu2", "fit": 1}, "method": "One abrupt interface between two stoichiometric slabs in vacuum, at 0 K, with the film strained to the substrate. Indices are on the axes of each space group's standard setting. Each crystal was relaxed beforehand in r²SCAN+rVV10 in VASP. The learned potential PET-MAD ranked its faces and endings, and with D3 chose the arrangement, and but for magnetic metals and some other magnets set the film's thinning and inner displacements and each slab's far face, which DFT holds as they are. r²SCAN+rVV10 in our DFT code (PAW, 480 eV, dipole correction) relaxed up to 6 Å on each side of the interface, and the same atoms of each slab alone, for up to three pairs of endings. The values are those of the pair with the highest work of separation less the cost of its two cuts, which is the potential's less what the bare slabs gain in DFT.", "check_against_measurements": {"summary": "The works were compared with published values for 30 pairs. The 6 pairs of solid elements, whose values rest on estimated surface energies, were 0.27 J/m² off (root mean square), but the 24 of a metal on a carbide, nitride or boride, mostly measured as liquid drops and then raised by 28% (the median by which the solid metals' calculated surface energies exceed their liquids' measured surface tensions), were 1.3 J/m² too high on average, and their differences hardly beat predicting none (1.15 against 1.26 J/m²). The work functions of 41 faces, nearly all of elements, were 0.31 eV off, and 0.11 eV too low on average. Works between other compounds, and the distance, are unchecked. About a fifth of the library was added after this comparison: most of its magnets, ordered alloys and semimetals, every crystal of over 24 atoms, and those with Pr, Nd or a noble gas.", "properties": {"work of separation": {"bar": "missed, with an error in a change of 1.18 J/m², against a bar of 0.45 and 1.44 for predicting no change", "least_change_taken_as_resolved": "1.45 J/m²"}, "contact potential": {"bar": "missed, with an error in a change of 0.41 eV, against a bar of 0.30 and 0.82 for predicting no change", "least_change_taken_as_resolved": "0.45 eV"}}}, "warnings": ["Nothing tests how far the two crystals would react in time, or whether this interface could be grown. Other faces, endings or oxygen contents can give very different values."], "caution": "Some of these results are doubtful; see the notes after them.", "substrate": {"formula": "Mo3Si", "space_group": "Pm-3n", "lattice_lengths_A": [4.884, 4.884, 4.884], "face": "(110)", "cells_in_the_ending": 1, "outer_planes_before_relaxing": "Mo₂, Mo₂ at 0.9 Å, Mo₂ at 1.7 Å, Si₂ at 2.6 Å", "on_the_relaxed_bare_face": "each element's outermost atom lies at a depth of 0.0 Å for Mo and 2.5 Å for Si", "bare_work_function_eV": 3.9}, "film": {"formula": "NbAu2", "space_group": "P6/mmm", "lattice_lengths_A": [4.65, 4.65, 2.733], "face": "(10-11)", "cells_in_the_ending": 1, "outer_planes_before_relaxing": "Au, Nb at 0.4 Å, Au at 0.8 Å, Au at 2.3 Å", "on_the_relaxed_bare_face": "each element's outermost atom lies at a depth of 0.0 Å for Au and 0.6 Å for Nb", "note": "The lattice lengths are the unstrained crystal's, and the bare levels the strained film's.", "bare_work_function_eV": 4.8}, "fit": "3 cells of NbAu₂(10-11) on 2 of Mo₃Si(110), with [01-1-1] along [1-11], in 67.5 Å² and 118 atoms; the film is strained by +0.4% and −1.0% in the plane and +0.5% along its normal", "values": {"work_of_separation_J_per_m2": 3.99, "shortest_distance_across_A": 2.44, "contact_potential_eV": 0.9}, "standard_errors": {}, "definitions": {"work_of_separation_J_per_m2": "The energy to part the interface into two relaxed slabs, with the film still strained.", "shortest_distance_across_A": "The shortest distance between an atom of the substrate and one of the film.", "contact_potential_eV": "The film's work function less the substrate's, on the bare faces that join."}, "search": ["the learned potential PET-MAD, with D3's dispersion, relaxed 30 placings of 3 pairs of endings, and has a work of separation of 4.38 J/m² for this one", "Mo₃Si ends, before relaxing and in one cell of its face, in Mo₂, Mo₂ at 0.9 Å, Mo₂ at 1.7 Å, Si₂ at 2.6 Å", "NbAu₂ ends, before relaxing and in one cell of its face, in Au, Nb at 0.4 Å, Au at 0.8 Å, Au at 2.3 Å"], "other_endings": ["in the same DFT with Mo₃Si ending in Si, Mo₂ at 0.9 Å, Mo₂ at 1.7 Å, Mo₂ at 2.6 Å (the cut goes through a plane of Si₂, and leaves it partly filled, with Si), which ranks 0.44 J/m² behind: contact potential +0.18 eV and work of separation 3.56 J/m², with a bare work function of 4.62 eV for Mo₃Si and Au–Si nearest across (its joined cell's furthest atom, of Nb, moved 1.48 Å; less sure, for a rearranged joined cell and the start of a reaction or of mixing)", "in the same DFT with Mo₃Si ending in Si₂, Mo₂ at 0.9 Å, Mo₂ at 1.7 Å, Mo₂ at 2.6 Å, which ranks 0.89 J/m² behind: contact potential +0.14 eV and work of separation 3.14 J/m², with a bare work function of 4.67 eV for Mo₃Si and Au–Si nearest across (its joined cell's furthest atom, of Nb, moved 0.74 Å)"], "bonding": "shortest distance across 2.44 Å (Nb–Mo, the film's atom first); contacts within 1.17 times their covalent radii and 0.7 Å of both atoms' shortest: Nb–Mo 13.3 per nm² at 2.44–3.44 Å, Au–Mo 31.1 per nm² at 2.64–3.26 Å", "structure": {"cell_A": [[4.884, 6.908, 0.0], [-4.884, 6.908, 0.0], [0.0, 0.0, 40.32]], "symbols": "Si Si Mo Mo Mo Mo Mo Mo Si Si Mo Mo Mo Mo Mo Mo Si Si Mo Mo Mo Mo Mo Mo Si Si Mo Mo Mo Mo Mo Mo Si Si Mo Mo Mo Mo Mo Mo Si Si Mo Mo Mo Mo Mo Mo Si Si Mo Mo Mo Mo Mo Mo Si Si Mo Mo Mo Mo Mo Mo Au Nb Au Au Nb Au Au Nb Au Au Nb Au Au Nb Au Au Nb Au Au Nb Au Au Nb Au Au Nb Au Au Nb Au Au Nb Au Au Nb Au Au Nb Au Au Nb Au Au Nb Au Au Nb Au Au Nb Au Au Nb Au", "substrate_atoms": 64, "positions_from_the_learned_potential_A": [[0.01, 13.74, 7.02], [2.45, 3.53, 7.02], [2.45, 6.15, 7.61], [0.0, 4.21, 7.6], [-3.66, 8.64, 8.55], [-1.22, 8.64, 8.55], [2.44, 4.4, 9.4], [0.0, 5.96, 9.4], [0.0, 3.45, 10.23], [-2.44, 6.92, 10.23], [-2.44, 9.5, 11.09], [0.0, 0.87, 11.09], [1.22, 5.18, 11.96], [-1.22, 12.09, 11.96], [-2.44, 7.77, 12.82], [0.0, 2.59, 12.82], [-0.0, 0.0, 13.68], [2.44, 3.45, 13.68], [2.44, 6.04, 14.54], [0.01, 4.34, 14.55], [1.22, 1.73, 15.39], [-1.22, 8.62, 15.41], [2.43, 4.31, 16.28], [0.0, 6.07, 16.3], [0.0, 3.5, 17.12], [-2.4, 6.92, 17.08], [-2.45, 9.44, 17.97], [-0.02, 0.94, 17.93], [1.22, 5.24, 18.86], [-1.2, 12.09, 18.77], [-2.96, 7.49, 19.59], [-0.18, 2.85, 19.66], [0.01, 6.84, 7.02], [-2.44, 3.53, 7.02], [-2.44, 6.15, 7.61], [0.0, 11.12, 7.6], [1.22, 8.64, 8.55], [-1.22, 1.73, 8.55], [-2.44, 4.4, 9.4], [0.0, 12.87, 9.4], [0.0, 10.35, 10.23], [2.44, 6.92, 10.23], [2.44, 9.5, 11.09], [0.0, 7.77, 11.09], [1.22, 12.09, 11.96], [-1.22, 5.18, 11.96], [2.44, 7.77, 12.82], [0.0, 9.5, 12.82], [-0.0, 6.91, 13.68], [2.44, 10.36, 13.68], [-2.44, 6.04, 14.53], [-0.0, 11.23, 14.53], [1.22, 8.62, 15.42], [-1.22, 1.73, 15.39], [-2.43, 4.29, 16.24], [-0.01, 12.96, 16.23], [-0.03, 10.31, 17.04], [2.42, 6.91, 17.14], [2.46, 9.45, 18.02], [-0.0, 7.82, 18.11], [1.25, 12.01, 18.54], [-1.24, 5.21, 18.82], [2.78, 7.63, 19.71], [0.13, 9.82, 19.59], [-2.28, 10.03, 33.3], [0.83, 5.43, 32.74], [-0.93, 3.12, 32.75], [1.12, 3.12, 30.98], [-0.73, 5.43, 30.68], [2.3, 5.42, 30.31], [-0.44, 3.12, 28.73], [-2.32, 10.03, 28.38], [0.68, 5.43, 28.0], [-1.98, 3.12, 26.49], [0.99, 3.13, 26.08], [-0.88, 5.42, 25.7], [1.28, 5.5, 24.1], [-0.61, 3.11, 23.85], [2.19, 3.1, 23.4], [-0.11, 4.92, 21.55], [-1.98, 7.59, 21.85], [-2.54, 10.12, 20.61], [-2.28, 5.42, 33.3], [-4.05, 7.73, 32.74], [-0.93, 12.33, 32.75], [-3.77, 5.42, 30.98], [4.15, 7.73, 30.68], [-2.58, 7.72, 30.31], [-0.44, 12.33, 28.73], [-2.32, 5.43, 28.38], [-4.2, 7.73, 28.0], [2.9, 5.43, 26.49], [1.01, 12.34, 26.12], [3.99, 7.73, 25.7], [-3.57, 7.6, 24.2], [-0.54, 12.35, 23.89], [-2.3, 5.32, 23.31], [-0.13, 1.1, 21.79], [2.51, 10.0, 21.21], [0.76, 12.36, 21.19], [2.6, 7.73, 33.3], [0.83, 10.03, 32.74], [-0.93, 7.72, 32.75], [1.12, 7.72, 30.98], [-0.73, 10.03, 30.68], [2.3, 10.03, 30.31], [-0.44, 7.73, 28.73], [2.56, 7.73, 28.38], [0.68, 10.03, 28.0], [-1.98, 7.73, 26.49], [1.05, 7.72, 26.16], [-0.94, 10.04, 25.67], [1.37, 10.05, 24.32], [-0.51, 7.74, 23.98], [2.49, 7.81, 23.35], [-0.27, 10.01, 22.22], [2.84, 5.68, 21.57], [0.62, 7.54, 21.23]], "relaxed_positions_A": [[0.01, 13.74, 7.02], [2.45, 3.53, 7.02], [2.45, 6.15, 7.61], [0.0, 4.21, 7.6], [-3.66, 8.64, 8.55], [-1.22, 8.64, 8.55], [2.44, 4.4, 9.4], [0.0, 5.96, 9.4], [0.0, 3.45, 10.23], [-2.44, 6.92, 10.23], [-2.44, 9.5, 11.09], [0.0, 0.87, 11.09], [1.22, 5.18, 11.96], [-1.22, 12.09, 11.96], [-2.44, 7.77, 12.82], [0.0, 2.59, 12.82], [0.0, 0.0, 13.68], [2.44, 3.45, 13.68], [2.43, 6.03, 14.54], [0.01, 4.35, 14.55], [1.22, 1.73, 15.39], [-1.23, 8.63, 15.39], [2.44, 4.3, 16.27], [0.0, 6.09, 16.31], [-0.0, 3.51, 17.11], [-2.4, 6.94, 17.09], [-2.44, 9.44, 18.01], [0.0, 0.97, 17.93], [1.21, 5.23, 18.82], [-1.2, 12.13, 18.78], [-2.99, 7.47, 19.65], [-0.13, 2.8, 19.65], [0.01, 6.84, 7.02], [-2.44, 3.53, 7.02], [-2.44, 6.15, 7.61], [0.0, 11.12, 7.6], [1.22, 8.64, 8.55], [-1.22, 1.73, 8.55], [-2.44, 4.4, 9.4], [0.0, 12.87, 9.4], [0.0, 10.35, 10.23], [2.44, 6.92, 10.23], [2.44, 9.5, 11.09], [0.0, 7.77, 11.09], [1.22, 12.09, 11.96], [-1.22, 5.18, 11.96], [2.44, 7.77, 12.82], [0.0, 9.5, 12.82], [0.0, 6.91, 13.68], [2.44, 10.36, 13.68], [-2.43, 6.03, 14.53], [0.0, 11.24, 14.53], [1.22, 8.62, 15.43], [-1.22, 1.74, 15.38], [-2.42, 4.27, 16.25], [-0.01, 12.98, 16.23], [-0.02, 10.31, 17.06], [2.43, 6.92, 17.15], [2.46, 9.45, 18.07], [0.01, 7.82, 18.15], [1.27, 12.04, 18.52], [-1.24, 5.22, 18.86], [2.81, 7.62, 19.76], [0.09, 9.87, 19.64], [-2.33, 9.99, 33.34], [0.78, 5.39, 32.77], [-0.98, 3.09, 32.78], [1.07, 3.08, 31.01], [-0.78, 5.39, 30.72], [2.25, 5.39, 30.34], [-0.49, 3.09, 28.76], [-2.37, 10.0, 28.42], [0.63, 5.39, 28.03], [-2.03, 3.09, 26.53], [0.97, 3.09, 26.15], [-0.92, 5.38, 25.72], [1.26, 5.45, 24.16], [-0.59, 3.06, 23.92], [2.21, 3.09, 23.42], [-0.13, 4.83, 21.65], [-2.01, 7.59, 21.89], [-2.56, 10.15, 20.64], [-2.33, 5.39, 33.34], [-4.1, 7.69, 32.77], [-0.98, 12.3, 32.78], [-3.82, 5.39, 31.01], [4.1, 7.69, 30.72], [-2.63, 7.69, 30.34], [-0.49, 12.3, 28.76], [-2.37, 5.39, 28.42], [-4.25, 7.69, 28.03], [2.85, 5.39, 26.53], [0.99, 12.31, 26.19], [3.94, 7.69, 25.72], [-3.59, 7.61, 24.24], [-0.53, 12.33, 23.92], [-2.37, 5.3, 23.34], [-0.17, 1.05, 21.85], [2.46, 9.93, 21.23], [0.75, 12.3, 21.18], [2.55, 7.69, 33.34], [0.78, 10.0, 32.77], [-0.98, 7.69, 32.78], [1.07, 7.69, 31.01], [-0.78, 10.0, 30.72], [2.25, 9.99, 30.34], [-0.49, 7.69, 28.76], [2.51, 7.7, 28.42], [0.63, 10.0, 28.03], [-2.03, 7.69, 26.53], [1.02, 7.69, 26.2], [-0.97, 10.0, 25.71], [1.33, 10.02, 24.35], [-0.51, 7.68, 24.0], [2.4, 7.77, 23.36], [-0.28, 9.94, 22.25], [2.86, 5.62, 21.69], [0.55, 7.43, 21.13]], "largest_force_eV_per_A": 0.056}, "notes_on_the_results": {"warnings": ["The joined cell has rearranged, moving an atom of Au in NbAu₂ by 1.6 Å, and another search could end elsewhere."]}, "run_times": ["structure search with the learned potential PET-MAD and D3 (118 atoms): 178 s on 16 vCPUs (AMD EPYC).", "r²SCAN+rVV10 relaxation of a slab in our DFT code, 7 runs (54 to 118 atoms): 81 to 436 s each on 16 vCPUs (Intel Xeon).", "r²SCAN+rVV10 single point of a slab in our DFT code, 7 runs (54 to 118 atoms): 82 to 398 s each on 16 vCPUs (Intel Xeon)."]}